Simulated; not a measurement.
{"formula": "Cd2SiS4", "space_group": "I-42m", "property": "band gap", "method": {"name": "HSE06, without phonons or spin–orbit coupling, but for the values that name the coupling", "program": "dft", "known_error": "In our tests on 150 semiconductors to which it gave 1 to 4 eV, HSE06 missed the measured gap by 0.3 eV on average, and was up to about 1 eV too narrow in ionic ones."}, "notes": ["Coordinates of k are in the reciprocal axes of the conventional cell."], "structure": {"cell": {"a": 5.929, "c": 9.642}, "sites": [["Cd", "4d", 0, 0.5, 0.25], ["Si", "2a", 0, 0, 0], ["S", "8i", 0.2235, 0.2235, 0.1046]], "relaxed_in": "r²SCAN+rVV10", "starting_structure": "a calculated one, made by putting other elements into a structure from the Materials Project or the Crystallography Open Database and relaxing it with the learned potential PET-OMat"}, "values": {"band_gap_eV": 3.29, "gap_type": "indirect", "valence_top_at": "zone-boundary point k = (0.5, 0.5, 0)", "conduction_bottom_at": "Γ", "least_direct_gap_eV": 3.71, "least_direct_gap_at": "Γ", "band_gap_with_spin_orbit_eV": 3.29}, "ground_state": {"method": "r²SCAN+rVV10", "program": "dft", "energy_above_hull_meV_per_atom": 7, "band_gap_eV": 2.65, "magnetic_order": "none"}, "notes_on_the_results": {"notes": ["Spin–orbit coupling doesn't change the gap in r²SCAN on this structure, and so is taken not to change HSE06's."]}, "run_times": {"this_property": ["HSE06 single point with band energies (7 atoms, 75 k-points, bands at 4 k-points): 10 s on 16 vCPUs (AMD EPYC 9R45).", "r²SCAN single point, 2 runs (7 atoms): 3 s (75 k-points) and 5 s (245 k-points) on 4 vCPUs.", "r²SCAN single point with band energies (7 atoms, 75 k-points, bands at 60 k-points): 3 s on one H100 GPU.", "r²SCAN single point with band energies (7 atoms, 75 k-points, bands at 14 k-points): 5 s on 4 vCPUs (AMD EPYC).", "r²SCAN+SOC single point with band energies (7 atoms, 75 k-points, with a search for the band edges over many further k-points): 24 s on 16 vCPUs (Intel Xeon).", "Together these used 9.9 vCPU-minutes and 3 s of an H100.", "Of these, the runs added for a study of the band edges with spin–orbit coupling (methods run: r²SCAN, r²SCAN+SOC) used 7.3 vCPU-minutes and 3 s of an H100.", "A calculation may also rest on runs that weren't added for it."]}}